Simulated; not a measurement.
{"formula": "Mn3O(PO4)3", "space_group": "P2_1/m", "property": "magnetic moments under pressure", "method": {"name": "r²SCAN+U (U = 1.7 eV on Mn), from cells of slightly less and more volume with the shape and atoms relaxed, at 0 K", "program": "dft", "known_error": "In our tests of r²SCAN on three strongly magnetic metals, the net moment's fall with pressure was within 12% of the measured one in two of them, but three times too small in YFe₂, and in 29 crystals whose d ln m/d ln V was 1 or more, another meta-GGA found no magnetic order in half, and typically differed by a factor of two in the rest."}, "notes": ["The remaining notes are on the crystal's structure and ground state.", "r²SCAN+U can choose the wrong magnetic order, or give one to a crystal that really has none."], "caution": "Some of these results are doubtful; see the notes after them.", "structure": {"cell": {"a": 7.281, "b": 6.099, "c": 10.342, "beta": 100.28}, "sites": [["Mn", "2a", 0, 0, 0], ["Mn", "2e", 0.237, 0.25, 0.5493], ["Mn", "2e", 0.6261, 0.25, 0.8073], ["P", "2e", 0.2713, 0.25, 0.2273], ["P", "2e", 0.3041, 0.25, 0.8841], ["P", "2e", 0.7835, 0.25, 0.5299], ["O", "2e", 0.0827, 0.25, 0.1165], ["O", "2e", 0.2103, 0.25, 0.3581], ["O", "2e", 0.3513, 0.25, 0.7427], ["O", "2e", 0.5075, 0.25, 0.9579], ["O", "2e", 0.6518, 0.25, 0.6322], ["O", "2e", 0.8746, 0.25, 0.9026], ["O", "2e", 0.9851, 0.25, 0.5987], ["O", "4f", 0.1967, 0.0432, 0.9094], ["O", "4f", 0.2693, 0.5515, 0.5605], ["O", "4f", 0.3797, 0.053, 0.1935]], "relaxed_in": "r²SCAN+U (U = 1.7 eV on Mn)", "starting_structure": "a calculated one from the Materials Project"}, "values": {"log_moment_slope_with_log_volume": 0.35, "hydrostatic_bulk_modulus_GPa": 90.6}, "ground_state": {"method": "r²SCAN+U", "program": "dft", "energy_above_hull_meV_per_atom": 61, "magnetic_order": "ferromagnetic", "kind_of_order_is_decided_in_this_method": false}, "notes_on_the_results": {"notes": ["With 2% less and more volume (steps of 0.02 in ln V), and the shape and atoms relaxed, in the same magnetic order, the pressure changes by +1.91 and −1.71 GPa, which is a bulk modulus of 90.6 GPa. Each 1% of volume changes a by 0.40%, b by 0.17% and c by 0.38%, and the angles too.", "The integral of the spin density's size, which is 0.59 μB per atom, changes by −0.65% when squeezed and by +0.74% when stretched, so d ln m/d ln V is 0.35. The net moment doesn't change.", "Its elastic constants didn't settle whether the structure is mechanically stable, and these results are for it with its symmetry kept.", "The remaining notes are on the crystal's structure and ground state.", "The magnetic order is undecided, since the lowest states are too close to rank with confidence.", "The crystal comes out as a metal with its U, which suits insulators: a U favours moments, and an order of charges or orbitals that would open a gap can be missed."]}, "run_times": {"this_property": ["r²SCAN+U relaxation in a fixed cell, 9 runs (38 atoms, 192 k-points, spin-polarised): from 69 s (2 steps) to 9.3 min (6 steps) on 16 vCPUs, summing to 41 min."]}}